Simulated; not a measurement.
{"formula": "Mg6Au5Sn", "space_group": "Immm", "property": "Mössbauer parameters", "of": {"nucleus": "119Sn"}, "method": {"name": "r²SCAN", "program": "dft", "known_error": "In our tests its isomer shifts missed 27 measured ones by 0.12 mm/s on average, and its splittings were typically a quarter off, and too large for tin(II)."}, "notes": ["The parameters are for atoms at rest. Velocities are for the γ ray of 23.87 keV.", "The isomer shift is against CaSnO₃ or SnO₂, from the density at the nucleus by a straight line that is fitted to the measured shifts of 27 sites. How well it ranks similar crystals hasn't been tested.", "Spin–orbit coupling is left out, which can move the gradients at and beside Au and Sn. In our tests it moved some heavy elements' by next to nothing, and Bi's in Bi₂Se₃ by over half."], "caution": "Some of these results are doubtful; see the notes after them.", "values": {"sites": {"Sn": {"isomer_shift_mm_per_s": 2.24, "quadrupole_splitting_mm_per_s": null}}}, "structure": {"cell": {"a": 4.625, "b": 6.838, "c": 13.893}, "sites": [["Mg", "4g", 0, 0.227, 0], ["Mg", "8l", 0, 0.262, 0.3263], ["Au", "2b", 0, 0.5, 0.5], ["Au", "4i", 0, 0, 0.1692], ["Au", "4j", 0.5, 0, 0.3423], ["Sn", "2c", 0.5, 0.5, 0]], "relaxed_in": "r²SCAN", "starting_structure": "a calculated one from the Alexandria database"}, "ground_state": {"method": "r²SCAN", "program": "dft", "energy_above_hull_meV_per_atom": 46, "magnetic_order": "none"}, "notes_on_the_results": {"notes": ["At Sn the quadrupole splitting comes out as 0.23 mm/s in size. That isn't given as a value, since a coarser mesh of k-points changes it by 0.06 mm/s."]}, "run_times": {"this_property": ["r²SCAN single point with electric field gradients, 2 runs (12 atoms): 13 s (432 k-points) and 15 s (960 k-points) on 16 vCPUs (AMD EPYC)."]}}